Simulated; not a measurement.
{"formula": "CeNiV2O8", "space_group": "P-3m1", "property": "relaxed structure and formation energy", "method": {"name": "r²SCAN+U (U = 1 eV on Ce, 2.4 eV on Ni and 1 eV on V)", "program": "dft", "known_error": "On oxides and halides of Ce and uranium in our tests, it missed measured formation enthalpies by 0.04 eV per atom on average."}, "notes": ["A learned potential took the relaxation's first steps, and DFT finished it. No distortion of lower symmetry was looked for, except any that an order of spins or orbitals brings, so the crystal may be unstable against one.", "The hull is built from a list of measured and predicted phases of these elements, in the same method. Most of those were relaxed by a learned potential and then loosely by DFT, which in a few left the potential's cell as it was.", "The energies of the metals with a U, and of O₂, F₂ and Cl₂, each have a shift that is fitted to measured formation enthalpies.", "A label such as O1 counts that element's sites, in the structure's order.", "The formation energy is relative to Ce's fitted energy, Ni's fitted energy, V's fitted energy and O₂'s fitted energy.", "Our list of phases has no other structure of this formula, so none was compared.", "In our tests on oxides of divalent Mn or Ni, the gap in r²SCAN with a U was mostly too narrow, by up to 1.8 eV.", "r²SCAN+U can choose the wrong magnetic order, or give one to a crystal that really has none."], "caution": "Some of these results are doubtful; see the notes after them.", "values": {"formation_energy_eV_per_atom": -2.411, "energy_above_hull_meV_per_atom": 117, "band_gap_eV": 1.7, "gap_is_direct": false, "least_direct_gap_eV": 1.72, "density_g_per_cm3": 4.27, "volume_Å3_per_atom": 13.89, "magnetic_order": "ferromagnetic", "kind_of_order_is_decided_in_this_method": false, "net_moment_μB_per_formula_unit": 2.0, "dimensions_of_bonding": 3, "is_polar": false, "nearest_neighbours_Å": {"V–O": 1.59, "Ni–O": 2.11, "Ce–O": 2.25}, "neighbours": {"Ce": "6 O at 2.25 Å [CeO₆ octahedron, angles 77 to 103°]", "Ni": "6 O at 2.11 Å [NiO₆ octahedron, angles 83 to 97°]", "V": "4 O (1 at 1.59 and 3 at 1.77 Å) [VO₄ tetrahedron, uneven bonds]", "O1": "1 V at 1.59 Å", "O2": "1 V at 1.77 Å, 1 Ni at 2.11 Å and 1 Ce at 2.25 Å"}, "shortest_distances_of_other_pairs_Å": {"Ce–Ni": 2.93, "Ni–V": 3.42, "V–V": 3.72, "Ce–V": 3.91}, "lowest_mixture_of_other_formulas": [{"formula": "Ni2V2O7", "space_group": "P2_1/c", "share_of_atoms": 0.458, "formation_energy_eV_per_atom": -1.987, "structure_is_from": "the Materials Project"}, {"formula": "CeV4O12", "space_group": "I4_1/acd", "share_of_atoms": 0.354, "formation_energy_eV_per_atom": -2.572, "structure_is_by_analogy": true}, {"formula": "CeO2", "space_group": "Fm-3m", "share_of_atoms": 0.188, "formation_energy_eV_per_atom": -3.768, "structure_is_from": "the Materials Project"}], "energy_above_that_mixture_meV_per_atom": 117}, "structure": {"cell": {"a": 5.734, "c": 5.851}, "sites": [["Ce", "1a", 0, 0, 0], ["Ni", "1b", 0, 0, 0.5], ["V", "2d", "1/3", "2/3", 0.3545], ["O", "2d", "1/3", "2/3", 0.6259], ["O", "6i", 0.1624, 0.8376, 0.2678]], "relaxed_in": "r²SCAN+U (U = 1 eV on Ce, 2.4 eV on Ni and 1 eV on V)", "before_relaxation": {"source": "a calculated one from the Alexandria database", "space_group": "P-3m1", "cell": {"a": 5.814, "c": 5.914}, "sites": [["Ce", "1a", 0, 0, 0], ["Ni", "1b", 0, 0, 0.5], ["V", "2d", "1/3", "2/3", 0.35], ["O", "2d", "1/3", "2/3", 0.6244], ["O", "6i", 0.1615, 0.8385, 0.2643]]}}, "notes_on_the_results": {"notes": ["The lowest orders that were compared lie within 1 meV per magnetic atom of each other, so in this method the crystal would order only below about 10 K, if at all, unless other pairs of spins couple more strongly.", "Through its 6 O, Ce shares faces with 2 Ni, and corners with 6 V. Through its 6 O, Ni shares faces with 2 Ce, and corners with 6 V. Through its 4 O, V shares corners with 3 Ce and 3 Ni.", "The magnetic order is undecided, since the lowest states are too close to rank with confidence.", "The gap depends on the order: in r²SCAN+U and on the same k-points, another state, with opposed spins and no net moment, has a gap that is 0.06 eV wider.", "Occupations of the f and d shells' natural orbitals, out of 1 for each spin, with U = 1 eV on Ce and 2.4 eV on Ni and 1 eV on V: Ce, 0.11 × 2, 0.10, 0.04 × 3, 0.01 in both spins; Ni, majority 1.00 × 2, 0.99 × 3 and minority 1.00 × 2, 0.98, 0.14 × 2; V, 0.38, 0.34 × 2, 0.28 × 2 in both spins.", "The band gap runs from the top of the valence bands at A in the majority spin to the bottom of the conduction bands at M in the other. The least direct gap within one spin lies at A."]}, "run_times": {"relaxation_and_ground_state": ["The learned potential PET-OMat, first guess at the structure, which DFT may not use (12 atoms): 9 s on 4 vCPUs (AMD EPYC).", "r²SCAN+U single point, 7 runs: from 17 s (12 atoms, 48 k-points, spin-polarised, light settings) to 65 s (12 atoms, 336 k-points, spin-polarised) on 4 vCPUs (Intel Xeon), summing to 4.2 min.", "r²SCAN+U single point, 2 runs (spin-polarised): 14 s (12 atoms, 384 k-points) and 33 s (24 atoms, 192 k-points) on 16 vCPUs.", "r²SCAN+U relaxation (12 atoms, 4×4×4 k-mesh, spin-polarised, 5 steps): 89 s on 4 vCPUs (Intel Xeon).", "r²SCAN+U single point with band energies, 3 runs (12 atoms, 384 k-points, spin-polarised): from 22 s (bands at 17 k-points) to 35 s (bands at 75 k-points) on 16 vCPUs (Intel Xeon), summing to 80 s.", "Together these used 57 vCPU-minutes."]}}